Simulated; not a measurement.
{"formula": "MgRuSb", "space_group": "P4/nmm", "property": "Mössbauer parameters", "of": {"nucleus": "121Sb"}, "method": {"name": "r²SCAN", "program": "dft", "known_error": "In our tests its isomer shifts missed 16 measured ones by 0.5 mm/s on average, and its quadrupole couplings missed 83 measured ones of various elements, three of them Sb's, by 10% in the median."}, "notes": ["The parameters are for atoms at rest. Velocities are for the γ ray of 37.13 keV. The coupling is eQVzz, for the ground level's tabulated quadrupole moment Q of −543 mb (Stone, IAEA, INDC(NDS)-0833, 2021).", "The isomer shift is against InSb, from the density at the nucleus by a straight line that is fitted to the measured shifts of 16 sites. In our tests that line put InSb itself at +0.47 mm/s, and not at zero. How well it ranks similar crystals hasn't been tested.", "Spin–orbit coupling is left out, which can move the gradients at and beside Sb. In our tests it moved some heavy elements' by next to nothing, and Bi's in Bi₂Se₃ by over half."], "structure": {"origin_choice": 2, "cell": {"a": 4.357, "c": 6.179}, "sites": [["Mg", "2c", 0.25, 0.25, 0.278], ["Ru", "2a", 0.75, 0.25, 0], ["Sb", "2c", 0.25, 0.25, 0.7512]], "relaxed_in": "r²SCAN", "starting_structure": "a calculated one from the Alexandria database"}, "values": {"sites": {"Sb": {"isomer_shift_mm_per_s": 1.88, "quadrupole_coupling_mm_per_s": 6.39, "Vzz_1e21_V_per_m2": -14.6, "asymmetry": 0, "Vzz_axis": "along c (towards a neighbouring Mg)"}}}, "ground_state": {"method": "r²SCAN", "program": "dft", "energy_above_hull_meV_per_atom": 0, "magnetic_order": "none"}, "notes_on_the_results": {"notes": ["By Löwdin's projections, Sb's valence shell holds 1.64 s and 3.87 p electrons, of which the p orbital along the axis of Vzz holds 1.40 electrons, and the two across it 1.24 each on average. These counts move charge from anions to cations, so they compare only between sites with like neighbours, and to about 0.03 electron. In our tests an imbalance of under 0.2 electron followed the gradient poorly. In a few test crystals an s electron was worth about −19 mm/s of shift, and a p electron +1."]}, "run_times": {"this_property": ["r²SCAN single point with electric field gradients (6 atoms, 3,380 k-points): 9 s on 16 vCPUs (AMD EPYC).", "r²SCAN single point with electric field gradients (6 atoms, 1,694 k-points): 17 s on 4 vCPUs (AMD EPYC).", "r²SCAN single point (6 atoms, 720 k-points): 14 s on 4 vCPUs (AMD EPYC).", "Together these used 4.5 vCPU-minutes."]}}